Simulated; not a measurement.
{"formula": "InTiPSe5", "space_group": "C2/m", "property": "Bader charges", "method": {"name": "r²SCAN+rVV10, with Bader's analysis of the density", "program": "our DFT code", "known_error": "In our tests on over 100 crystals, our DFT code's and VASP's mean charges of an element differed by 0.01 e in the median, and by about 0.3 e at most, in perchlorates, where our DFT code's match a calculation with all the electrons."}, "notes": ["Sites are numbered by element in the order of the structure's list, and are given only where an element's atoms differ by 0.05 e or more.", "A Bader charge is not an oxidation state: in a salt it's usually smaller, and in an alloy it also counts how the atoms share the space.", "Our own script averages the atoms' charges, and gives any maximum of the density on a bond between two like atoms of a non-metal or metalloid to those atoms."], "caution": "The crystal's structure or ground state is in some doubt; see the notes after the results.", "structure": {"cell": {"a": 18.548, "b": 7.235, "c": 6.534, "beta": 100.62}, "sites": [["In", "4i", 0.2023, 0, 0.2139], ["Ti", "4g", 0, 0.228, 0], ["P", "4i", 0.3615, 0, 0.7632], ["Se", "4i", 0.0681, 0, 0.8356], ["Se", "4i", 0.2446, 0, 0.7063], ["Se", "4i", 0.4128, 0, 0.1032], ["Se", "8j", 0.0859, 0.2556, 0.3557]], "relaxed_in": "r²SCAN+rVV10", "starting_structure": "a calculated one from the Open Quantum Materials Database"}, "values": {"mean_charges_e": {"In": 0.68, "Ti": 1.71, "P": 0.51, "Se": -0.58}, "charges_of_unlike_sites_e": {"Se1": -0.82, "Se2": -0.47, "Se3": -0.58, "Se4": -0.51}, "mean_basin_volumes_Å3": {"In": 31.4, "Ti": 9.8, "P": 14.8, "Se": 31.9}}, "ground_state": {"method": "r²SCAN+rVV10", "program": "our DFT code", "energy_above_hull_meV_per_atom": 135, "magnetic_order": "none"}, "notes_on_the_results": {"notes": ["The remaining notes are on the crystal's structure and ground state.", "The crystal's strongest bonds, judged by their lengths, formed layers before its relaxation, and now form a three-dimensional network.", "In r²SCAN+rVV10, a gap as narrow as this crystal's is often half the real one, or less."]}, "run_times": {"this_property": ["Our DFT code, r²SCAN+rVV10 single point with Bader charges (16 atoms, 96 k-points): 24 s on 16 vCPUs (AMD EPYC)."]}}